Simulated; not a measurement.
{"formula": "YSc7", "space_group": "Immm", "property": "relaxed structure and formation energy", "method": {"name": "r²SCAN", "program": "dft", "known_error": "On alloys and other crystals with few anions or none in our tests, it missed measured formation enthalpies by 0.05 eV per atom and volumes by 1.5% on average. Its competing phases and elements may have used any of our builds. Put on one zero, their energies agreed within 0.13 meV per atom in nine of ten, but about one magnetic run in fifty ended in another state."}, "notes": ["A learned potential took the relaxation's first steps, and DFT finished it. No distortion of lower symmetry was looked for, except any that an order of spins or orbitals brings, so the crystal may be unstable against one.", "The hull is built from a list of measured and predicted phases of these elements, in the same method. Most of those were relaxed by a learned potential and then loosely by DFT, which in a few left the potential's cell as it was.", "In our tests the cohesive energies of 22 transition metals missed by 0.4 eV per atom on average, and a compound carries its elements' errors in proportion.", "The states at the Fermi level are averaged over about 0.1 eV.", "A label such as Sc1 counts that element's sites, in the structure's order.", "The formation energy is relative to hcp Y (ferromagnetic in r²SCAN, unlike the real metal; the moments lower that metal by about 40 meV per Y atom) and hcp Sc (ferromagnetic in r²SCAN, unlike the real metal; the moments lower that metal by about 40 meV per Sc atom).", "Our list of phases has no other structure of this formula, so none was compared.", "r²SCAN can give a metal moments that are too large, or that the real one lacks, and can choose the wrong order."], "structure": {"cell": {"a": 3.264, "b": 10.342, "c": 12.35}, "sites": [["Y", "2a", 0, 0, 0], ["Sc", "2d", 0.5, 0, 0.5], ["Sc", "4j", 0.5, 0, 0.2435], ["Sc", "8l", 0, 0.2275, 0.3684]], "relaxed_in": "r²SCAN", "before_relaxation": {"source": "a calculated one from the Alexandria database", "space_group": "Immm", "cell": {"a": 3.275, "b": 10.272, "c": 12.084}, "sites": [["Y", "2a", 0, 0, 0], ["Sc", "2d", 0.5, 0, 0.5], ["Sc", "4j", 0.5, 0, 0.2457], ["Sc", "8l", 0, 0.23, 0.3659]]}}, "values": {"formation_energy_eV_per_atom": 0.051, "energy_above_hull_meV_per_atom": 51, "cohesive_energy_eV_per_atom": 3.99, "band_gap_eV": 0.0, "states_at_fermi_level_per_eV_per_atom": 0.9, "unenhanced_sommerfeld_coefficient_mJ_per_K2_per_mol_of_atoms": 2.13, "density_g_per_cm3": 3.21, "volume_Å3_per_atom": 26.06, "magnetic_order": "antiferromagnetic", "kind_of_order_is_decided_in_this_method": true, "net_moment_μB_per_formula_unit": 0.0, "dimensions_of_bonding": 3, "is_polar": false, "nearest_neighbours_Å": {"Sc–Sc": 3.14, "Y–Y": 3.26}, "neighbours": {"Y": "2 Y at 3.26 Å and 12 Sc (4 at 3.42 and 8 at 3.64 Å)", "Sc1": "12 Sc (2 at 3.17, 2 at 3.26 and 8 at 3.29 Å) [cuboctahedron]", "Sc2": "9 Sc at 3.14 to 3.26 Å and 2 Y at 3.42 Å", "Sc3": "10 Sc at 3.14 to 3.38 Å and 2 Y at 3.64 Å [anticuboctahedron]"}, "lowest_mixture_of_other_formulas": [{"formula": "Sc", "share_of_atoms": 0.875}, {"formula": "Y", "share_of_atoms": 0.125}], "energy_above_that_mixture_meV_per_atom": 51}, "notes_on_the_results": {"notes": ["The relaxed crystal is itself among the listed phases, one from Alexandria."]}, "run_times": {"relaxation_and_ground_state": ["The learned potential PET-MAD, first guess at the structure, which DFT may not use (8 atoms): 11 s on 4 vCPUs (AMD EPYC).", "r²SCAN single point, 27 runs (8 atoms): from 11 s (216 k-points, light settings) to 1.9 min (216 k-points, spin-polarised, light settings) on 4 vCPUs (AMD EPYC), summing to 23 min.", "r²SCAN single point, 42 runs (spin-polarised): from 8 s (16 atoms, 108 k-points, light settings) to 83 s (8 atoms, 216 k-points, light settings) on 16 vCPUs (AMD EPYC), summing to 24 min.", "r²SCAN relaxation, 3 runs (spin-polarised): from 22 s (8 atoms, 192 k-points, 6 steps) to 27 s (16 atoms, 108 k-points, 4 steps) on 16 vCPUs (AMD EPYC), summing to 75 s.", "r²SCAN single point with band energies (16 atoms, 216 k-points, bands at 120 k-points, spin-polarised): 68 s on 16 vCPUs (AMD EPYC).", "Together these used 8.6 vCPU-hours."]}}